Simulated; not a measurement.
{"formula": "SrAl2Br8", "space_group": "P2/c", "property": "one free layer's structure and bands, and the energy to peel it off the crystal", "method": {"name": "r²SCAN+rVV10, with HSE06 for the gap that is marked so", "program": "dft", "known_error": "In our tests its exfoliation energies lay within the wide scatter of measurements for three crystals and 35% under the one measurement for a fourth, the gaps of 11 monolayers were on average a fifth narrower than tunnelling spectra give on a substrate (which itself narrows them), and the ionisation energies of three dichalcogenides were within 0.15 eV of the usual values on a substrate, so that with the narrow gaps their affinities came out 0.4 to 0.6 eV too large, while wide-gap BN's ionisation energy was 1.5 eV too small. Those tests were all without HSE06."}, "notes": ["Energies are for each Å² that the layer has in the crystal.", "The layer's values leave out spin–orbit coupling.", "The shortest contact between the crystal's layers is Br–Br.", "The layer was relaxed with about 14 Å of vacuum between its images, keeping its symmetry, and wasn't tested for distortions or unstable vibrations. Its cell is converged to about 0.3% by its stress, with any steps made between relaxations in fixed cells.", "The space group and the ground state are the bulk crystal's, as are the sizes of the errors in the later notes, though their warnings about the method hold for the layer too.", "The remaining notes are on the crystal's structure and ground state.", "The gap of a halide in r²SCAN+rVV10 is typically 25 to 35% too narrow, by our tests."], "caution": "Some of these results are doubtful; see the notes after them.", "values": {"exfoliation_energy_meV_per_Å2": 8.8, "exfoliation_energy_meV_per_atom": 40, "exfoliation_energy_from_a_better_stacking_meV_per_Å2": 9.0, "layer_band_gap_eV": 5.01, "layer_gap_is_direct": true, "layer_valence_top_at": "Γ", "layer_conduction_bottom_at": "Γ", "layer_band_gap_hse06_eV": 5.58, "layer_ionisation_energy_eV": 7.53, "layer_electron_affinity_eV": 2.52, "layer_magnetic_order": "none", "layer_thickness_between_outermost_nuclei_Å": 5.3, "layer_strain_when_freed_percent": {"least": -3.1, "greatest": -0.2}, "layer_spacing_in_the_crystal_Å": 7.16, "shortest_contact_between_layers_Å": 3.88}, "structure": {"free_layer": {"layer_group_in_its_standard_setting": "p2/b11", "cell": {"a": 7.349, "b": 13.112, "gamma": 90.0}, "columns": ["element", "x", "y", "height_Å"], "atoms": [["Sr", 0.1442, 0.25, 0.0], ["Sr", 0.8558, 0.75, 0.0], ["Al", 0.2657, 0.9178, -1.437], ["Al", 0.7343, 0.4178, -1.437], ["Al", 0.2657, 0.5822, 1.437], ["Al", 0.7343, 0.0822, 1.437], ["Br", 0.0359, 0.8402, -2.651], ["Br", 0.9641, 0.3402, -2.651], ["Br", 0.2942, 0.0867, -2.063], ["Br", 0.7058, 0.5867, -2.063], ["Br", 0.4563, 0.3437, -1.893], ["Br", 0.5437, 0.8437, -1.893], ["Br", 0.1883, 0.6011, -0.783], ["Br", 0.8117, 0.1011, -0.783], ["Br", 0.1883, 0.8989, 0.783], ["Br", 0.8117, 0.3989, 0.783], ["Br", 0.4563, 0.1563, 1.893], ["Br", 0.5437, 0.6563, 1.893], ["Br", 0.2942, 0.4133, 2.063], ["Br", 0.7058, 0.9133, 2.063], ["Br", 0.0359, 0.6598, 2.651], ["Br", 0.9641, 0.1598, 2.651]], "relaxed_in": "r²SCAN+rVV10"}, "bulk_crystal": {"cell": {"a": 7.167, "b": 7.365, "c": 13.528, "beta": 92.52}, "sites": [["Sr", "2e", 0, 0.165, 0.25], ["Al", "4g", 0.1773, 0.255, 0.9145], ["Br", "4g", 0.1293, 0.1705, 0.6171], ["Br", "4g", 0.2658, 0.4904, 0.3282], ["Br", "4g", 0.2374, 0.3284, 0.0791], ["Br", "4g", 0.3522, 0.0069, 0.8679]], "relaxed_in": "r²SCAN+rVV10", "starting_structure": "a guess, made by putting other elements into another crystal's structure, and relaxing or resizing it with learned potentials"}}, "ground_state": {"method": "r²SCAN+rVV10", "program": "dft", "energy_above_hull_meV_per_atom": 0, "magnetic_order": "none"}, "notes_on_the_results": {"notes": ["By an estimate from runs of rigid layers, the crystal would gain 0.2 meV/Å² by sliding its layers to another stacking.", "Where the edges lie is less sure than the gap, since other valleys may come close.", "In HSE06, by the DFT code, at the same positions and without spin–orbit coupling, the layer's gap is 5.58 eV, direct or nearly so. The crystal's gap in HSE06 is 5.26 eV."]}, "run_times": {"this_property": ["r²SCAN+rVV10 single point, 10 runs (22 atoms, 24 k-points): 5 to 8 s each on 16 vCPUs (AMD EPYC), summing to 66 s.", "r²SCAN+rVV10 single point, 2 runs (22 atoms, 6 k-points, cell with vacuum): 24 to 36 s each on 4 vCPUs.", "r²SCAN+rVV10 relaxation in a fixed cell, 6 runs (22 atoms, 6 k-points, cell with vacuum): from 16 s (5 steps) to 39 s (7 steps) on 16 vCPUs, summing to 2.2 min.", "r²SCAN+rVV10 single point with band energies, 2 runs (22 atoms, 6 k-points, cell with vacuum): 12 s (bands at 12 k-points) and 24 s (bands at 32 k-points) on 16 vCPUs (AMD EPYC).", "HSE06 single point with band energies (22 atoms, 4 k-points, bands at 1 k-point, cell with vacuum): 23 s on 32 vCPUs (AMD EPYC).", "HSE06 single point (22 atoms, 8 k-points): 10 s on 32 vCPUs (Intel Xeon).", "Together these used 84 vCPU-minutes."]}}